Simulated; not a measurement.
{"formula": "BaInAsO", "space_group": "Pmc2_1", "property": "spin–orbit splittings at the band edges", "method": {"name": "r²SCAN with spin–orbit coupling", "program": "dft", "known_error": "In our tests on 11 semiconductors with no atom heavier than tellurium, r²SCAN's split-off energies were typically 5% under the measured ones (in Carrier and Wei, arXiv:cond-mat/0403409), while its gaps are usually too narrow, and its spin splittings have had only one test against measurement (Sakano et al., arXiv:1205.3005)."}, "notes": ["The bands, and so the gap, were made self-consistent with spin–orbit coupling, with no atom moved.", "Coordinates of k are in the reciprocal axes of the conventional cell.", "The remaining notes are on the crystal's structure and ground state.", "The gap of an oxide of Zn, Cd, In or tetravalent Sn in r²SCAN+rVV10 is often half the real one."], "values": {"r²SCAN_gap_without_the_coupling_eV": 0.66, "r²SCAN_gap_with_the_coupling_eV": 0.65, "valence_top_at": "zone-boundary point k = (0.5, 0, 0)", "conduction_bottom_at": "Γ", "valence_spin_splitting_meV": 0, "valence_spin_splitting_coefficient_α_eV_Å": 0.06, "conduction_spin_splitting_meV": 0, "conduction_spin_splitting_coefficient_α_eV_Å": 0.2}, "structure": {"cell": {"a": 4.425, "b": 7.638, "c": 6.574}, "sites": [["Ba", "2a", 0, 0.237, 0], ["In", "2b", 0.5, 0.3653, 0.4239], ["As", "2a", 0, 0.1992, 0.5032], ["O", "2b", 0.5, 0.3933, 0.0884]], "relaxed_in": "r²SCAN+rVV10", "starting_structure": "a calculated one from the Open Quantum Materials Database"}, "ground_state": {"method": "r²SCAN+rVV10", "program": "dft", "energy_above_hull_meV_per_atom": 83, "magnetic_order": "none"}, "notes_on_the_results": {"notes": ["Without the coupling, neither edge is a threefold level that lies clear of the other bands, so no split-off energy is given.", "Spins at the valence edge: the band's two branches lie within 1 meV of each other. Near the zone-boundary point k = (0.5, 0, 0) they part by 2αk, with a linear coefficient α of 0.06 eV Å along [0 1 0], under 0.05 along [1 0 0], and next to nothing at right angles to both. The spins mix Rashba's pattern with Dresselhaus's. Their component along any one axis makes up at most 87% of their squared length, with each direction of k weighted by its splitting squared. Rashba's pattern makes up 83% of the spins' squared length, with the same weights.", "Spins at the conduction edge: the band's two branches lie within 1 meV of each other. Near Γ they part by 2αk, with a linear coefficient α of 0.20 eV Å across [0 0 1] and next to nothing along it. The spins circle round the point at right angles to k, in Rashba's pattern. Their component along any one axis makes up at most 58% of their squared length, with each direction of k weighted by its splitting squared. Rashba's pattern makes up 99% of the spins' squared length, with the same weights."]}, "run_times": {"this_property": ["r²SCAN single point, 2 runs (8 atoms): 10 s (54 k-points) and 21 s (168 k-points) on 4 vCPUs (AMD EPYC).", "r²SCAN single point with band energies (8 atoms, 108 k-points, bands at 117 k-points): 15 s on 16 vCPUs (AMD EPYC).", "r²SCAN single point with band energies (8 atoms, 108 k-points, bands at 8 k-points): 18 s on 4 vCPUs (AMD EPYC).", "r²SCAN+SOC single point with band energies (8 atoms, 72 k-points, with a search for the band edges over many further k-points): 44 s on 16 vCPUs (AMD EPYC).", "Together these used 19 vCPU-minutes."]}}